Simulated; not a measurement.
{"formula": "AgAl(SO4)2", "space_group": "C2/m", "property": "refractive index and optical absorption", "method": {"name": "r²SCAN by independent particles, moved to HSE06's gap, without excitons, local fields, phonons or spin–orbit coupling", "program": "dft", "known_error": "In our tests on 54 crystals with direct gaps over 1.2 eV, it missed the refractive index measured below the gap by 3% on average, while Abbe numbers were about a quarter too high, and absorption near the edge was often only half the measured."}, "notes": ["The remaining notes are on the crystal's structure and ground state.", "r²SCAN puts Cu's and Ag's filled d levels too high, so such a compound's gap is typically 0.8 to 1.5 eV too narrow, and can close."], "caution": "Some of these results are doubtful; see the notes after them.", "values": {"refractive_index_at_long_wavelengths": 1.63, "electronic_permittivity": 2.67, "refractive_index_at_589_nm": 1.65, "refractive_index_at_589_nm_by_polarisation": {"along b": 1.63, "at 14° from a": 1.64, "at 13° from c": 1.66}, "birefringence_at_long_wavelengths": 0.027, "birefringence_at_589_nm": 0.028, "abbe_number": 83, "onset_of_direct_absorption_at_1_per_μm_eV": 6.84, "onset_above_band_gap_eV": 1.26, "onset_of_direct_absorption_at_10_per_μm_eV": 8.49, "direct_absorption_at_589_nm_per_μm": 0, "efficiency_of_an_ideal_solar_cell_0.5_μm_thick_by_direct_absorption_percent": 0.0}, "structure": {"cell": {"a": 7.917, "b": 5.048, "c": 7.249, "beta": 88.93}, "sites": [["Ag", "2a", 0, 0, 0], ["Al", "2c", 0, 0, 0.5], ["S", "4i", 0.3564, 0, 0.29], ["O", "4i", 0.2275, 0, 0.4394], ["O", "4i", 0.2888, 0, 0.1065], ["O", "8j", 0.0347, 0.2613, 0.6851]], "relaxed_in": "r²SCAN", "starting_structure": "a calculated one, made by putting other elements into a structure from the Materials Project or the Crystallography Open Database and relaxing it with the learned potential PET-OMat"}, "ground_state": {"method": "r²SCAN", "program": "dft", "energy_above_hull_meV_per_atom": 5, "magnetic_order": "none"}, "notes_on_the_results": {"notes": ["Every transition is moved up by 1.51 eV, which makes the least direct gap 5.85 eV, as in HSE06. The band gap in HSE06 is 5.58 eV, and without phonons nothing is absorbed between the two.", "The transition across r²SCAN's least direct gap, at Γ, is forbidden or nearly so: its Kane energy 2|p|²/m is under 0.01 eV. The first transition at that point whose mean Kane energy is 1 eV or more lies 2.79 eV higher.", "Direct absorption that is under 1 per μm, but can still matter in a thick piece, begins at the least direct gap of 5.85 eV.", "Some polarisation reaches 1 per μm at 6.68 eV, and at 8.15 eV all of them do, a spread of 1.47 eV. The first polarisation lies at 43° from c and the last nearly perpendicular to the ab plane, 51° apart. In between, the strongest absorption falls back to 0.79 per μm, at 7.25 eV.", "Up to 13 eV, the mean ε₂, smoothed, has a peak of 4.2 at 12.2 eV.", "Spin–orbit coupling, which is left out, narrows the band gap by 0.06 eV, and may move the onsets by as much.", "The onsets share the error of HSE06's gap. In our tests on crystals other than halides to which it gave 4 to 6 eV, HSE06 missed 14 measured band gaps by 0.4 eV on average, nearly always too narrow, and 28 edges of absorption by as much, either way."]}, "run_times": {"this_property": ["HSE06 single point with band energies (12 atoms, 48 k-points, bands at 4 k-points): 13 s on 16 vCPUs (AMD EPYC).", "r²SCAN single point with independent-particle optics, 2 runs (12 atoms, 120 k-points): 10 s (1 k-point for the optics, 21 empty bands) and 2.2 min (34 empty bands) on 4 vCPUs (AMD EPYC).", "Together these used 13 vCPU-minutes."]}}